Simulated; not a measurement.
{"fragment": "Br", "formula": "Br", "covered_by": "Br*, 10 in the cell, or 7.3 a nm²", "face": "γ-TiAl(110)", "about": "Part of a network of reactions for the thermal atomic layer deposition of TiAl on itself. The slab was cut from the crystal at rev-vdW-DF2's lattice (a = 2.808, c = 4.064 Å), and is 8.4 Å thick, with its lowest 57% of atoms held and Al outermost. Its indices are those of the usual four-atom cell, whose a is √2 times that one. In rev-vdW-DF2 it had the lowest surface energy, by only 1 to 3%, of 8 endings of 5 low-index faces that aren't polar, each in its smallest cell, at chemical potentials midway between those of the film's equilibria with its two neighbouring solids. In rev-vdW-DF2's tests of this slab with Cl, CO and an adatom, a finer k-mesh than the energies' moved an energy of adsorption by up to 0.02 eV (1.3%), a wider cell (where the site was the same) by 0.02 eV (1.4%), and more held layers by 0.09 eV (6.0%), where the percentages are of those energies' mean size. The film is taken to be this form of the crystal, though it may grow in another, or be amorphous. The clean slab has no moment in rev-vdW-DF2, but r²SCAN+rVV10 has a magnetic state that is 5 meV an atom lower, which isn't used.", "method": "Plane-wave PAW DFT in our DFT code. rev-vdW-DF2 made the structures and vibrations, from starts that learned potentials proposed, and r²SCAN+rVV10, optB88-vdW and RPBE are single points on those structures. optB88-vdW is close kin to rev-vdW-DF2, so their agreement shows little. RPBE has no dispersion, so it binds large fragments too weakly, to the slab and to each other. A star marks what is adsorbed. Energies are electronic, with no zero-point energy unless they say so. PET-MAD ran with D3 dispersion. The slab is Al48Ti36, with its lowest 48 atoms held, in a cell of 1.37 nm² by 25 Å, with a dipole correction. Its k-mesh is 2×2 shifted for structures and 3×3 for energies, which are extrapolated from a Gaussian smearing of 0.2 eV. Each energy had a search for lower electronic states. rev-vdW-DF2's also tested for a magnet, and the other methods have spin only where it found one. In a bond or a structure the slab's atoms are marked (s) and the layer's (l), and z is from the slab's highest atom under the layer alone. Atoms count as bonded within 1.22 times the sum of their covalent radii plus 0.1 Å, and hollows of different stacking aren't told apart. Wavenumbers are with the slab held still, so by the reduced mass the stretch of a bond to one of its atoms is too low, by up to about half where that atom is much the lighter. The layer is held still too, so the stretch of a heavy atom's bond to one of its light atoms can be several times too low. The layer's copies are spectators, and whatever the equation names is added to them. Every structure has that same count, which stay whole on the slab but are arranged anew, and its energy is taken against the layer alone, as its own search arranged it, which needn't be the lowest way. What is added can squeeze the spectators into the rest of a small cell, which can cost more than on a wide face at this coverage. Only a metal atom that is added, bare or in a complex, may bond to spectators, and not if one of its ligands is their like. Any other bond to one counts as another species, and so as another step. Whether such a layer would form, or last at a process's temperature, isn't tested here.", "the_layer_alone_in_rev-vdW-DF2": {"copies_by_their_bonds": {"Br to 2 Al": 4, "Br to 1 Al": 3, "Br to 1 Al and 2 Ti": 2, "Br to 1 Al and 1 Ti": 1}, "it_rebuilds_the_face": "It moves atoms of the slab by up to about 1.3 Å."}, "known_errors": ["Against 9 binding energies of H, O and small molecules on Ru, Rh and Ir, derived from measurements, the mean absolute error was 0.33 eV (29% of the mean size) in rev-vdW-DF2, 0.49 (43%) in r²SCAN+rVV10, 0.33 (29%) in optB88-vdW and 0.29 (25%) in RPBE. In rev-vdW-DF2, all of them were too strong. RPBE's error is mostly that of NH₃ and two alkanes, which it binds too weakly or not at all. In rev-vdW-DF2, 7 differences between them of over 0.2 eV (0.61 on average) were 25% off, and 100% had the right sign. So rev-vdW-DF2 missed our pass mark (0.2 eV and 25%, with differences under 50% off and 85% right in sign). Trends between faces are barely tested. No measured case had a halogen, a precursor or a large ligand, or was on Mo or a compound.", "That check is of clean faces. Among spectators only two values were checked, water's binding among O on Ru and CO's barrier to burning among O on Rh (with 0.44 of a layer, against the measured 0.5), and the mean absolute error was 0.18 eV (20% of the mean size) in rev-vdW-DF2, 0.33 (37%) in r²SCAN+rVV10, 0.18 (21%) in optB88-vdW and 0.27 (30%) in RPBE. These are too few for a pass.", "A lower arrangement may exist. A fragment that is no step's reactant has seldom had such a start.", "Of 161 random states and tops on covered faces, a search twice as long from another seed found one lower by over 0.1 eV for 29 (18%), by 1.12 eV at most, and only a higher one for 25. It found one for 1 of the 2 that had none.", "In 14 random cases with no spin in the narrower cells, VASP's r²SCAN+rVV10 gave the saddles' heights over their two ends within 0.008 eV of this program's on average (1.0% of their mean size), and 0.04 eV at worst."], "search": "The learned potential PET-MAD relaxed 124 starts, and then 64 changes to the lowest. Some were set aside, as one of the slab's atoms left its site (18 starts). Another learned potential relaxed the lowest again. DFT relaxed 5 of the proposed structures.", "reaction": "Br(g) → Br*", "its_energy_eV": {"covered": {"rev-vdW-DF2": -3.27, "r²SCAN+rVV10": -3.34, "optB88-vdW": -3.31, "RPBE": -2.6, "range": "0.74 eV, 24% of their mean size (0.07 eV without RPBE)", "signs": "agree"}, "clean": {"rev-vdW-DF2": -3.12, "r²SCAN+rVV10": -3.16, "optB88-vdW": -3.13, "RPBE": -2.73}}, "rise_from_the_clean_face_eV": {"rev-vdW-DF2": -0.15, "r²SCAN+rVV10": -0.18, "optB88-vdW": -0.18, "RPBE": 0.13, "range": "0.31 eV, 194% of their mean size (0.03 eV without RPBE)", "signs": "differ, but only by RPBE's"}, "in_rev-vdW-DF2": {"bonded": "Br to 1 Al", "bonded_on_the_clean_face": "Br to 2 Al", "bonds_to_the_slab_Å": {"Br1–Al(s)": [2.32]}, "bader_charge_e": -0.74, "work_function_eV": {"the_layer_alone": 5.24, "with_it": 5.27}, "to_the_nearest_spectators_Å": ["Br1–Br(l) 3.59", "Br1–Br(l) 3.88", "Br1–Br(l) 4.15"], "structure_Å": "Br1 0.00 0.00 2.20; Al(s) 0.42 -0.16 -0.07; Br(l) -2.96 0.19 0.19; Br(l) 3.40 -1.75 1.56; Br(l) -2.26 -2.92 0.29"}, "doubts": ["Some of these results are doubtful; see the notes after them."], "notes_on_the_results": {"doubts": ["Br*, with the layer, moves an atom of the slab by about 1.62 Å, so it doesn't simply lie on the face as that was cut.", "In rev-vdW-DF2 2 of 5 starts of Br* didn't stay as they were. The lowest of those moved an atom of the surface by 2.1 Å, 0.05 eV below the given state, which may be short-lived."]}, "run_times": ["a search for a fragment's layers with the learned potential PET-MAD (104 atoms): 5,865 s on 16 vCPUs (AMD EPYC).", "anneals by molecular dynamics, and relaxations with a learned potential, and not DFT (94 atoms): 144 s on one shared H100.", "relaxations with a learned potential, and not DFT, 2 runs (94 to 95 atoms): 2 to 3 s each on one shared H100.", "rev-vdW-DF2 relaxation of a slab in our DFT code, 10 runs (94 to 95 atoms): 84 to 268 s each on 16 vCPUs (AMD EPYC, Intel Xeon).", "rev-vdW-DF2 single point on a slab in our DFT code, with a search for lower electronic states, 3 runs (94 to 95 atoms): 75 to 411 s each on 16 vCPUs (AMD EPYC, Intel Xeon).", "a search for a fragment's poses with the learned potential PET-MAD (85 atoms): 46 s on 16 vCPUs (AMD EPYC).", "a search for a fragment's poses among spectators with the learned potential PET-MAD (95 atoms): 508 s on 16 vCPUs (AMD EPYC).", "r²SCAN+rVV10 single point on a slab in our DFT code, with a search for lower electronic states, 2 runs (94 to 95 atoms): 145 to 225 s each on 16 vCPUs (AMD EPYC).", "optB88-vdW single point on a slab in our DFT code, with a search for lower electronic states, 2 runs (94 to 95 atoms): 42 to 60 s each on 16 vCPUs (AMD EPYC).", "RPBE single point on a slab in our DFT code, with a search for lower electronic states, 2 runs (94 to 95 atoms): 50 to 54 s each on 16 vCPUs (AMD EPYC, Intel Xeon).", "rev-vdW-DF2 force constants of an adsorbate by finite differences in our DFT code (95 atoms): 176 s on 16 vCPUs (Intel Xeon)."]}